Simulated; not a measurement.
{"formula": "UP2S7", "space_group": "Fddd", "property": "orbital make-up of the electronic states", "method": {"name": "r²SCAN+rVV10, with Löwdin's projections of the states", "program": "our DFT code", "known_error": "In our tests on 61 crystals, our DFT code and VASP agreed within 0.05 eV on a centre and 1 point on a share nine times in ten, but another choice of orbitals often changes a share by 10 to 60% of itself, and typically moves a centre by 0.1 eV, or by 0.3 for an early metal's d and 0.7 for a metal's p."}, "notes": ["Our DFT code projects the states on free atoms' orbitals, made orthogonal by Löwdin's method, and our own script averages over energy, so counts and shares are approximate.", "A shell's centre is the mean energy of the middle 80% of its filled states, over all its element's atoms, and its marks are the means around their 10% and 90% points. Its count includes its share of the bonds, so a formally empty shell has one too.", "Energies are from the valence-band top, and states are counted down to −12 eV, or −17 for U 6d, P 3p and S 3p. A shell may have gaps between its marks, so its centre is a mean and needn't be a level. Weight in a distant band can pull a mark far out, and the centre too.", "In reality the 5f states of U are much changed by spin–orbit coupling and by correlation, which are left out, so their figures are only a rough guide.", "The shares of the highest filled and the lowest empty state are means over any states that are degenerate with them. Those within 0.3 eV can differ, since a flatter band nearby can outweigh that state.", "The rest of the states lies in shells that aren't named, such as most elements' outer s, or in no orbital, as between the atoms. Most metals' empty p shells aren't projected on, so their neighbours' counts and shares take in part of that weight.", "The d shell of U is wide enough to take in part of the neighbours' states, so its weight in the filled states can be too high.", "The remaining notes are on the crystal's structure and ground state.", "A partly filled 5f shell has several states in r²SCAN, and a calculation can end in one that is up to 0.1 eV per atom above the lowest, with another gap and another ranking of the magnetic orders.", "The ground state's moments on uranium are the spins alone, without the orbital moments that spin–orbit coupling brings. The real moments on uranium, and their order, may be quite different, or they may vanish.", "r²SCAN puts the filled 5f levels of uranium too high and the empty ones too low, so the real gap may be much wider than r²SCAN's.", "With spin–orbit coupling a gap in r²SCAN+rVV10 is usually too narrow, so it needn't be nearer the real one than the gap without.", "r²SCAN+rVV10 can choose the wrong magnetic order, or give one to a crystal that really has none."], "caution": "The crystal's structure or ground state is in some doubt; see the notes after the results.", "structure": {"origin_choice": 2, "cell": {"a": 8.973, "b": 15.101, "c": 30.355}, "sites": [["U", "16g", 0.125, 0.125, 0.0137], ["P", "32h", 0.1166, 0.3188, 0.0692], ["S", "16f", 0.125, 0.4027, 0.125], ["S", "32h", 0.0352, 0.2773, 0.4232], ["S", "32h", 0.0662, 0.0063, 0.9431], ["S", "32h", 0.0879, 0.3427, 0.73]], "relaxed_in": "r²SCAN+rVV10", "starting_structure": "a measured one from the Crystallography Open Database"}, "values": {"filled_shells": {"U 6d": {"electrons_per_atom": 2.3, "centre_eV": null, "lower_mark_eV": null, "upper_mark_eV": -1.7}, "U 5f": {"electrons_per_atom": 2.8, "centre_eV": -0.74, "lower_mark_eV": -2.6, "upper_mark_eV": -0.2}, "P 3p": {"electrons_per_atom": 2.8, "centre_eV": null, "lower_mark_eV": null, "upper_mark_eV": -4.4}, "S 3p": {"electrons_per_atom": 4.4, "centre_eV": -2.94, "lower_mark_eV": -6.5, "upper_mark_eV": -1.2}}, "shares_within_0.3_eV_of_the_valence_band_top_percent": {"U 5f": 84, "S 3p": 13, "U 6d": 2, "the rest": 1}, "shares_within_0.3_eV_of_the_conduction_band_bottom_percent": {"U 5f": 88, "S 3p": 7, "U 6d": 3, "P 3p": 1, "the rest": 2}, "shares_of_the_highest_filled_state_percent": {"U 5f": 70, "S 3p": 25, "U 6d": 3, "the rest": 2}, "shares_of_the_lowest_empty_state_percent": {"U 5f": 90, "S 3p": 6, "U 6d": 3, "P 3p": 1, "the rest": 1}, "other_spins_edge_below_the_valence_band_top_eV": 0.74, "other_spins_edge_above_the_conduction_band_bottom_eV": 0.88, "top_and_bottom_have_opposite_spins": false}, "ground_state": {"method": "r²SCAN+rVV10", "program": "our DFT code", "energy_above_hull_meV_per_atom": 0, "magnetic_order": "ferromagnetic", "kind_of_order_is_decided_in_this_method": false}, "notes_on_the_results": {"notes": ["Part of U 6d lies far down, among the s bands, which pull its lower mark down to −13.6 eV, and can pull its centre too, which comes out at −4.83 eV, so neither is given as a value.", "Part of P 3p lies far down, among the s bands, which pull its lower mark down to −13.6 eV, and can pull its centre too, which comes out at −8.10 eV, so neither is given as a value.", "The remaining notes are on the crystal's structure and ground state.", "The magnetic order is undecided, since the lowest states are too close to rank with confidence.", "The gap depends on the order: in r²SCAN+rVV10 and on the same k-points, another state, with opposed spins and no net moment, has a gap that is 0.07 eV wider.", "The ground state's band edges weren't searched for again with spin–orbit coupling, so its gap with that may be too wide."]}, "run_times": {"this_property": ["Our DFT code, r²SCAN+rVV10 single point with density of states (40 atoms, 4×4×4 k-mesh, 8×8×8 k-mesh for the density of states, spin-polarised): 8.3 min on 16 vCPUs (AMD EPYC)."]}}